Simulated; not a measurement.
{"formula": "CeCu2Si2", "space_group": "I4/mmm", "property": "relaxed structure and ground state", "method": {"name": "OFR2", "program": "VASP 6.6.1", "in_general": "The crystal is relaxed with density functional theory in VASP, a plane-wave PAW code, using OFR2, a meta-GGA functional that takes the density's Laplacian in place of the orbitals' kinetic energy, with spin. DFT starts from a learned potential's guess (PET-MAD or PET-OMat) where that lies near the starting structure, and from the starting structure too where the guess goes far. A few collinear magnetic orders are tried wherever a moment survives, and the relaxation keeps the starting symmetry unless such an order lowers it. All this is at 0 K, for perfectly ordered crystals, without zero-point energy, spin–orbit coupling, a Hubbard U or long-range dispersion forces. VASP gives the energies, forces and stresses, and our own optimiser moves the atoms and the cell, with the stress corrected for the finite cutoff. In our tests 14 of 17 magnets with up to four atoms gave a result, for 4 to 38 core-hours each, and most larger ones hadn't after three hours on 16 CPUs. Its stress missed its energy's slope by enough to move the volumes of elemental H, Mn and Fe by 4 to 5%, and its forces on Zr were noisy by up to 0.08 eV/Å. Two elements that it doesn't take here converged in it to energies that seem too low by over 0.1 eV per atom, and a compound could do the same.", "caveats": ["In our tests this functional took one or more elements, which it isn't run on, to energies that seem too low by over 0.1 eV per atom. A compound could do the same."]}, "structure": {"cell": {"a": 4.051, "c": 9.707}, "sites": [["Ce", "2a", 0, 0, 0], ["Cu", "4d", 0, 0.5, 0.25], ["Si", "4e", 0, 0, 0.3785]], "relaxed_in": "OFR2", "starting_structure": "a measured one from the Crystallography Open Database", "before_relaxation": {"space_group": "I4/mmm", "cell": {"a": 4.092, "c": 9.91}, "sites": [["Ce", "2a", 0, 0, 0], ["Cu", "4d", 0, 0.5, 0.25], ["Si", "4e", 0, 0, 0.3794]]}}, "values": {"volume_Å3_per_atom": 15.93, "density_g_per_cm3": 6.74, "formation_energy_eV_per_atom": -0.568, "band_gap_eV": 0.0, "magnetic_order": "none"}, "measured": ["Measured at 198 K: a = 4.092 Å and c = 9.910 Å (Cao et al., Crystal Growth & Design, 2011; COD 4500157). The relaxed volume is 4.0% smaller. In the measured cell, the relaxed fractional coordinates put every atom within 0.01 Å of its measured place."], "notes_on_the_results": {"notes": ["Relaxed CeCu₂Si₂: space group I4/mmm, 5 atoms in the primitive cell, 15.93 Å³ per atom, 6.74 g/cm³", "Neighbours: Ce has 8 Si at 3.10 Å and 8 Cu at 3.16 Å [2 more Si at 3.67 Å]. Cu has 4 Si at 2.38 Å, 4 Cu at 2.86 Å and 4 Ce at 3.16 Å. Si has 1 Si at 2.36 Å, 4 Cu at 2.38 Å and 4 Ce at 3.10 Å [1 more Ce at 3.67 Å].", "Formation energy: −0.568 eV per atom, from fcc Ce (space group Fm-3m), fcc Cu (space group Fm-3m) and Si (space group Fd-3m).", "Ce's 4f electrons are in the valence. Functionals often place such levels poorly, and we haven't tested OFR2 on them.", "Magnetism: no moments. No lower state came from starting with parallel spins.", "Band gap (OFR2): none, so it is a metal. The density of states at the Fermi level, averaged over about 0.1 eV, is 0.73 per eV per atom."]}, "run_times": {"this_calculation": ["VASP, OFR2 single point, 4 runs (5 atoms): from 84 s (288 k-points, light settings) to 4.1 min (75 k-points, spin-polarised, light settings) on 4 vCPUs, summing to 11 min.", "The learned potential PET-OMat, finite-difference Hessian to precondition DFT's relaxation (5 atoms): 11 s on 4 vCPUs (Intel Xeon).", "VASP, OFR2 relaxation (5 atoms, 243 k-points, 4 steps): 4.5 min on 4 vCPUs (AMD EPYC).", "VASP, OFR2 single point with band energies (5 atoms, 576 k-points, bands at 153 k-points): 2.1 min on 16 vCPUs (AMD EPYC).", "Together these used 96 vCPU-minutes."]}}